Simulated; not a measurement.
{"step": "SiBrCl3* → SiBrCl2* + Cl*", "face": "TaSi₂(10-12)", "about": "Part of a network of reactions for the thermal atomic layer deposition of TaSi2 on itself. The slab was cut from the crystal at rev-vdW-DF2's lattice (a = 4.800, c = 6.586 Å), and is 7.6 Å thick, with its lowest 52% of atoms held and Si outermost. In rev-vdW-DF2 it had the lowest surface energy of 24 endings of 6 low-index faces that aren't polar, each in its smallest cell, at chemical potentials midway between those of the film's equilibria with its two neighbouring solids. In rev-vdW-DF2's tests of this slab with Cl, CO and an adatom, a finer k-mesh than the energies' moved an energy of adsorption by up to 0.009 eV (0.6%), a wider cell (where the site was the same) by 0.01 eV (0.7%), and more held layers by 0.06 eV (3.8%), where the percentages are of those energies' mean size.", "method": "Plane-wave PAW DFT in our DFT code. rev-vdW-DF2 made the structures and vibrations, from starts that learned potentials proposed, and r²SCAN+rVV10, optB88-vdW and RPBE are single points on those structures. optB88-vdW is close kin to rev-vdW-DF2, so their agreement shows little, and RPBE has no dispersion, so it binds large fragments too weakly. A star marks what is adsorbed. Each fragment is alone in its cell on a clean face, where a film that grows is crowded and rough. Energies are electronic, with no zero-point energy unless they say so. The slab is Ta27Si60, with its lowest 45 atoms held, in a cell of 1.53 nm² by 27.5 Å, with a dipole correction. Its k-mesh is 2×2 shifted for structures and 3×3 shifted for energies, which are extrapolated from a Gaussian smearing of 0.2 eV. Each energy had a search for lower electronic states. rev-vdW-DF2's also tested for a magnet, and the other methods have spin only where it found one. Wavenumbers are with the slab held still, so by the reduced mass the stretch of a bond to one of its atoms is too low, by up to about half where that atom is much the lighter. Reactants and products are each at their lowest found, and apart, from runs that aren't among those timed here. For a metal complex that any cycle doses, a whole silane, H2, O2, O3 and N2O, that is only among the forms in which it lands from the gas. Free molecules and solids were relaxed in rev-vdW-DF2 too, in cells and meshes of their own, and each method has one cutoff for them and the slab. Atoms count as bonded within 1.22 times the sum of their covalent radii plus 0.1 Å, and hollows of different stacking aren't told apart.", "search": "The learned potential PET-MAD began 18 scans and 40 guesses with the bonds half made, and refined the lowest, which it also tried at 24 other places. Another learned potential climbed from 32 copies of the lowest tops. DFT tried 3 of the lowest paths, and a lower one may exist. Moves between sites and conformers are taken to be faster than the step. One calculator jumped between all these structures, which is the likely cause of any warning on its trajectory's energy.", "known_errors": ["Against 15 barriers of small molecules on Ru, Rh, Ir and NiAl, derived from measurements (three are those of functionals that match molecular beams, one of them RPBE), the mean absolute error was 0.41 eV (46% of the mean size) in rev-vdW-DF2, 0.50 (55%) in r²SCAN+rVV10, 0.35 (39%) in optB88-vdW and 0.16 (18%) in RPBE. On average rev-vdW-DF2 put the 7 from the gas 0.56 eV (77%) too low, the 5 splittings on the surface 0.29 eV (31%) too low and the 3 recombinations 0.28 eV (22%) too high. In rev-vdW-DF2, 29 differences between them of over 0.2 eV (0.87 on average) were 58% off, and 86% had the right sign. So rev-vdW-DF2 missed our pass mark (0.2 eV and 25%, with differences under 50% off and 85% right in sign). RPBE met it. Trends between faces are barely tested. No measured case had a halogen, a precursor or a large ligand, or was on Mo or a silicide.", "A random 162 steps were searched again on PET-MAD alone, about three times as hard and from another seed. In rev-vdW-DF2 its top was over 0.1 eV lower (about 14% of a typical barrier) in 24, and that much higher in 11. Only 10 of the lower ones were converged saddles that lead to the products, and those were at most 0.5 eV lower.", "As a test of the program alone, VASP made r²SCAN+rVV10 single points on the same structures for 1099 steps of smaller fragments without spin. Its barriers differed from our DFT code's by a mean 0.004 eV (0.6% of their mean size), and by at most 0.03."], "outcome": "The top is a saddle that was converged on DFT's forces, with a negative curvature along its mode. DFT relaxations from its two sides gave the structures before and after it. Those could stop at 0.05 eV/Å, so either may be a shelf and no true minimum.", "top_above_the_reactants_eV": {"rev-vdW-DF2": 0.46, "r²SCAN+rVV10": 0.54, "optB88-vdW": 0.51, "RPBE": 0.75, "range": "0.29 eV, 51% of their mean size (0.08 eV without RPBE)"}, "top_above_the_free_molecule_eV": {"rev-vdW-DF2": 0.01, "r²SCAN+rVV10": 0.09, "optB88-vdW": -0.05, "RPBE": 0.98, "range": "1.03 eV, 365% of their mean size (0.14 eV without RPBE)", "signs": "differ"}, "reaction_energy_eV": {"rev-vdW-DF2": -1.18, "r²SCAN+rVV10": -1.14, "optB88-vdW": -1.05, "RPBE": -0.58, "range": "0.60 eV, 61% of their mean size (0.13 eV without RPBE)", "signs": "agree"}, "rates": {"about": "By transition-state theory, at kT/h over the highest in free energy of the top and the two sides, with no tunnelling, diffusion or count of equivalent paths. Where two fragments meet, a constant is per site, and is to be multiplied by both coverages. The adsorbate's atoms vibrate harmonically on a rigid slab, with imaginary modes and those under 50 cm⁻¹ raised to that, which understates the entropy of what is loosely bound.", "°C": [200, 300, 400], "forward": {"rev-vdW-DF2_zero_point_change_to_the_top_eV": -0.02, "rev-vdW-DF2_prefactor_over_the_top_at_300_°C_per_s": "1.8e+12", "log10_rate_constant_per_s": {"rev-vdW-DF2": [7.6, 8.4, 9.0], "r²SCAN+rVV10": [6.7, 7.7, 8.4], "optB88-vdW": [7.0, 7.9, 8.6], "RPBE": [4.5, 5.9, 6.8], "range": [3.1, 2.5, 2.2], "range_without_RPBE": [0.9, 0.7, 0.6]}}, "backward": {"rev-vdW-DF2_zero_point_change_to_the_top_eV": 0.0, "rev-vdW-DF2_prefactor_over_the_top_at_300_°C_per_s": "3.6e+12", "log10_rate_constant_per_s": {"rev-vdW-DF2": [-5.0, -1.9, 0.2], "r²SCAN+rVV10": [-5.4, -2.3, -0.1], "optB88-vdW": [-4.1, -1.2, 0.9], "RPBE": [-1.7, 0.8, 2.6], "range": [3.7, 3.1, 2.7], "range_without_RPBE": [1.3, 1.1, 1.0]}}, "from_the_gas": {"about": "Of an ideal gas that is trapped at every collision, and then either leaves or takes this step, on 15 sites a nm².", "collisions_per_site_and_s_at_10_Pa": [5500.0, 5000.0, 4600.0], "log10_chance_per_collision": {"rev-vdW-DF2": [-4.9, -4.7, -4.5], "r²SCAN+rVV10": [-5.7, -5.3, -5.0], "optB88-vdW": [-4.2, -4.1, -4.0], "RPBE": [-15.2, -13.2, -11.7], "range": [11.0, 9.1, 7.7], "range_without_RPBE": [1.5, 1.2, 1.0]}}}, "in_rev-vdW-DF2": {"apart": {"SiBrCl3*": "no bond to the slab", "Cl*": "Cl to 1 Si and 1 Ta", "SiBrCl2*": "Si to 1 Ta; Br to 1 Ta"}, "along_the_path": {"before": {"eV_against_the_top_on_the_structures_mesh": -0.41, "parting_Si2–Cl3_Å": 2.04, "bonded": "no bond to the slab"}, "top": {"eV_against_the_top_on_the_structures_mesh": 0.0, "parting_Si2–Cl3_Å": 2.17, "bonded": "Cl to 1 Ta"}, "after": {"eV_against_the_top_on_the_structures_mesh": -1.09, "parting_Si2–Cl3_Å": 3.59, "bonded": "Si to 1 Si; Cl to 1 Si and 1 Ta"}}, "at_the_top": {"bonds_to_the_slab_Å": {"Cl3–Ta(s)": [2.76]}, "own_bonds_Å": {"Cl1–Si2": 2.07, "Si2–Cl3": 2.17, "Si2–Cl4": 2.08, "Si2–Br5": 2.24}, "bader_charge_e": -0.23, "bader_charges_e": {"Cl1": -0.71, "Si2": 2.51, "Cl3": -0.71, "Cl4": -0.71, "Br5": -0.61}, "work_function_eV": {"clean": 4.94, "with_it": 5.1}, "d_band_centre_of_the_bonded_atoms_when_clean_eV": 0.62, "largest_move_of_a_slab_atom_Å": 0.13, "wavenumbers_cm-1": "89i 16 31 42 55 69 100 116 159 180 215 276 436 480 529", "structure_Å": "Cl1 0.00 0.00 2.80; Si2 -2.06 0.14 2.87; Cl3 -2.96 1.92 2.01; Cl4 -2.36 0.70 4.84; Br5 -3.26 -1.75 2.75; Ta(s) -3.33 1.57 -0.70"}}, "notes": ["SiBrCl3* is taken as it lands from the gas, with no full bond from its Si to the slab. A form with one may be much lower, and may be the one in which it lands on another face.", "In RPBE the reactant lies above the free molecule at this structure, so that method's rates here mean little."], "run_times": ["a search for a fragment's poses with the learned potential PET-MAD (92 atoms): 589 s on 16 vCPUs (AMD EPYC).", "a search for a step's saddles with the learned potential PET-MAD (92 atoms): 2,696 s on 16 vCPUs (AMD EPYC).", "rev-vdW-DF2 search for a saddle and its ends in our DFT code, with the learned potential PET-MAD choosing the steps, 2 runs (92 atoms): 1,379 to 1,840 s each on 16 vCPUs (AMD EPYC, Intel Xeon).", "rev-vdW-DF2 relaxation of a slab in our DFT code (87 atoms): 36 s on 16 vCPUs (AMD EPYC).", "rev-vdW-DF2 single point on a slab in our DFT code, with a search for lower electronic states, 3 runs (87 to 92 atoms): 43 to 578 s each on 16 vCPUs (AMD EPYC).", "r²SCAN+rVV10 single point on a slab in our DFT code, with a search for lower electronic states, 2 runs (87 to 92 atoms): 225 to 309 s each on 16 vCPUs (AMD EPYC).", "optB88-vdW single point on a slab in our DFT code, with a search for lower electronic states, 2 runs (87 to 92 atoms): 102 to 106 s each on 16 vCPUs (AMD EPYC).", "RPBE single point on a slab in our DFT code, with a search for lower electronic states, 2 runs (87 to 92 atoms): 56 to 67 s each on 16 vCPUs (AMD EPYC).", "searches for saddles and their ends with a learned potential, and not DFT (92 atoms): 22 s on one shared H100.", "rev-vdW-DF2 force constants of an adsorbate by finite differences in our DFT code (92 atoms): 667 s on 16 vCPUs (AMD EPYC)."]}